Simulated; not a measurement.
{"formula": "WCoNi2", "space_group": "Cmcm", "property": "magnetic ground state among collinear orders", "method": {"name": "r²SCAN", "program": "dft", "known_error": "On metals of V to Ni other than oxides and halides in our tests, it told rightly whether a magnet has a net moment or is an antiferromagnet in 82 of 96, made strong magnets' net moments 14% too large on average, and gave moments to 13 of 22 that have no magnetic order. Its competing phases and elements may have used any of our builds. Put on one zero, their energies agreed within 0.13 meV per atom in nine of ten, but about one magnetic run in fifty ended in another state."}, "notes": ["The moments are spins alone, and a site's is that within a sphere whose radius is about 0.4 of its atom's shortest bond.", "The values with spin–orbit coupling rest on a further run, with no atom moved and the spins started along c. All the others leave it out.", "r²SCAN puts the magnetic metals Cr, Fe and Co too low in energy beside many of their compounds, so one that has been made can seem unstable, most of all where that element is among its competing phases.", "Plain r²SCAN's moments in the antiferromagnetic metals that we tested were about right where the measured ones are large, but 1 to 2 μB too high where those are about 2 μB or less. Plain r²SCAN also gives moments, small or large, to many metals that have no magnetic order."], "caution": "Some of these results are doubtful; see the notes after them.", "structure": {"cell": {"a": 4.99, "b": 8.869, "c": 4.178}, "sites": [["W", "4c", 0, 0.1742, 0.25], ["Co", "4c", 0, 0.6691, 0.25], ["Ni", "8g", 0.2484, 0.4225, 0.25]], "relaxed_in": "r²SCAN", "starting_structure": "a calculated one from the Alexandria database"}, "values": {"magnetic_order": "antiferromagnetic", "kind_of_order_is_decided_in_this_method": true, "net_moment_μB_per_formula_unit": 0.0, "site_moments_μB": {"W": [0.05, -0.05], "Co": [1.07, -1.07], "Ni": [0.08, -0.08]}, "with_spin_orbit": {"sizes_of_spin_moments_μB": {"Co": 1.04}}, "without_it_on_the_same_k_points": {"sizes_of_spin_moments_μB": {"Co": 1.06}}, "list_of_orders": [{"order": "the ground state's order (spins opposed in all of the Co–Co pairs at 3.55 Å, none at 3.65 Å and none at 4.97 Å)", "energy_meV_per_magnetic_atom": -28}, {"order": "spins opposed in all of the Co–Co pairs at 3.55 Å, all at 3.65 Å and none at 4.97 Å", "energy_meV_per_magnetic_atom": -21}, {"order": "spins opposed in half of the Co–Co pairs at 3.55 Å, all at 3.65 Å and all at 4.97 Å (0.8 μB on Co)", "energy_meV_per_magnetic_atom": -4.1}, {"order": "spins opposed in half of the Co–Co pairs at 3.55 Å, half at 3.65 Å and none at 4.97 Å (0.7 μB on Co)", "energy_meV_per_magnetic_atom": -2.2}, {"order": "parallel spins (0.3 μB on Co)", "energy_meV_per_magnetic_atom": 0}]}, "ground_state": {"method": "r²SCAN", "program": "dft", "energy_above_hull_meV_per_atom": 73}, "notes_on_the_results": {"notes": ["By their coarse meshes of k-points, the list's energies can be several meV off.", "Spins are opposed in all of the Co–Co pairs at 3.56 Å and in none at 3.66 Å. The spins form alternating (100) layers, 2.5 Å apart.", "This is the lowest state found from 11 collinear starts. The list's distances and energies, per Co, are from rougher runs with fewer k-points, on the structure relaxed from parallel spins. With the two compared states relaxed and with the full k-points, this state lies 31 meV per Co below parallel spins. The list leaves out further states, from −0.1 up."]}}